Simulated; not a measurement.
{"material": "amorphous SiO₂", "defect": "Co in place of Si", "method": "These results are calculated by density functional theory, in the hybrid HSE06 unless a key names another functional. The film is modelled by 6 periodic cells, with no surface, which were chosen from 12 for a low energy, a wide gap and few dangling bonds. First the learned potential PET-MAD-S 1.6 quenched them from the melt at about 80 K/ps, with springs to keep hot anions from pairing. r²SCAN then aged each by keeping whichever of over 100 local disturbances lowered it, and r²SCAN+rVV10 relaxed it to zero stress. Plain r²SCAN then relaxed its atoms once more. Each site is a random Si atom of a cell. The film only relaxes about the defect, and isn't melted or annealed with it, so an impurity that was there during growth may be bonded otherwise. Our plane-wave PAW DFT code relaxed each charge at fixed volume and spin, first in r²SCAN (500 eV) from distorted starts and from the neighbouring charges' structures, and then in HSE06 (450 eV) from the best of those, at the k-point (¼, ¼, ¼), with Γ too for the band edges. Spin–orbit coupling and zero-point motion are left out. Charged cells have Kumagai and Oba's correction, and vertical levels that of Gake et al., both in our own code, with the film's dielectric constants from perturbation theory in r²SCAN, at Γ in one to three of its cells.", "known_error": "In our tests, mostly on vacancies, H and main-group guests in oxides and nitrides, a site's thermodynamic level in HSE06 moved by 0.05 eV in VASP at the same structures (root mean square), by 0.2 in a cell four times as large, and by 0.2 with 60% more starts, which moved a mean of six sites by 0.1. Most hardly moved, and a few by 1 eV or more. Those starts moved HSE06's vertical levels by 0.4 eV, and formation energies in both HSE06 and r²SCAN by 0.2, apart from two sites in Si₃N₄. Where we compared them, HSE06's gaps of such cells lay from about 1.5 eV under measured ones (SiO₂ and AlN) to about 1 over (Nb₂O₅), so whether a level near an edge is in a real film's gap isn't settled.", "check_against_measurements": "In HSE06, eleven vertical levels in amorphous oxides were 0.9 eV from measured absorption, photoemission and detrapping energies (root mean square), which misses our bar of 0.6, though an absorption also has the attraction that these leave out. The error in a change was 1.2 eV, against 2.1 for predicting none. HSE06's thermodynamic levels in two silicate glasses failed against redox potentials in melts: under 80% of pairs were in order, and changes were worse than predicting none. A melt compensates each charge and these cells don't, and the errors follow the defect's charge, by about 1 eV for each unit.", "warnings": ["Some of these results are doubtful; see the notes after them."], "definitions": "A level is the Fermi level at which two relaxed charges are equal in energy, whatever barrier lies between them. A vertical level keeps the atoms of its first charge, and has no attraction between electron and hole. Each method's edges are its own highest filled and lowest empty levels of the same cell with nothing added. They can be tail states, and they and the film's own traps can lie on the miscoordinated atoms that a fast quench leaves. U is the level at which a charge gains an electron less that at which it loses one. It is given only at sites where every carrier is on or beside the defect, and the spin on the Co changes in both steps with no bond between anions made or broken, so its mean needn't be the difference of the mean levels. A carrier counts as spread if under about half of it lies in a sphere of 15 atoms' volume. So small a cell can't hold a shallow, hydrogen-like state. A state with no unpaired electron is spin-restricted. Each method has its own state of each charge, which is the lowest that it found, except that one with a spread carrier has to be 0.7 eV lower to count, and one with a carrier trapped elsewhere 0.5 eV. Charges that weren't tried can be lower, as the film itself can trap further carriers. A bond is any contact within 0.45 Å of the covalent radii's sum that no third atom bridges at over 80°. Formation energies have the Fermi level at the method's own valence edge, and exchange atoms with fcc Co and Si. They leave out what the glass itself gained, where undoing the defect shows a gain. If the Co held all the change, its formal valence would be the charge plus 4. An atom's spin or share is that in its Voronoi cell.", "charges_tried": ["+1", "0", "−1", "−2"], "charges_left_out_as_too_large_for_the_cell": ["−3"], "site": "3 of 6", "place_angstrom": [1.28, 7.89, 5.18], "bonds_of_the_Si_that_was_there_in_r2scan": "O at 1.61, O at 1.61, O at 1.62, O at 1.62 Å", "the_host_cells_atoms_by_number_of_bonds_in_r2scan": {"O": {"2": 72}, "Si": {"4": 36}}, "structure_before_relaxing_made_from_the_r2scan_host": {"lattice_angstrom": [[11.573, 0.278, -0.173], [0.278, 11.647, -0.398], [-0.173, -0.398, 12.012]], "positions_angstrom": {"O1": [11.55, 1.8, 0.83], "O2": [6.22, 11.76, 7.34], "O3": [9.06, 4.94, 7.55], "O4": [9.46, 1.67, 4.5], "O5": [2.82, 9.29, 10.07], "O6": [7.83, 0.16, 9.58], "O7": [5.97, 9.45, 3.18], "O8": [5.04, 8.09, 9.3], "O9": [9.36, 8.62, 0.98], "O10": [10.92, 0.62, 6.37], "O11": [7.13, 5.08, 9.16], "O12": [0.29, 8.32, 0.13], "O13": [6.18, 2.17, 6.28], "O14": [11.46, 4.52, 8.47], "O15": [6.84, 6.25, 6.73], "O16": [9.42, 6.23, 2.07], "O17": [9.95, 2.42, 8.13], "O18": [7.97, 3.73, 5.26], "O19": [4.25, 6.67, 6.3], "O20": [4.4, 7.66, 2.12], "O21": [3.64, 11.32, 11.55], "O22": [7.16, 9.54, 8.37], "O23": [1.06, 10.72, 11.32], "O24": [9.03, 8.34, 3.58], "O25": [0.81, 1.28, 8.5], "O26": [10.84, 4.31, 1.14], "O27": [2.21, 3.88, 9.85], "O28": [11.27, 8.5, 5.04], "O29": [9.69, 3.98, 3.41], "O30": [7.28, 8.12, 10.61], "O31": [9.84, 0.25, 11.17], "O32": [7.1, 7.46, 2.0], "O33": [9.38, 9.54, 9.69], "O34": [6.67, 11.41, 4.75], "O35": [1.03, 6.26, 1.43], "O36": [5.77, 2.05, 1.22], "O37": [2.91, 9.65, 0.79], "O38": [0.55, 5.64, 10.83], "O39": [10.62, 11.47, 8.32], "O40": [3.7, 2.53, 2.79], "O41": [3.81, 9.52, 7.5], "O42": [4.88, 0.26, 3.14], "O43": [10.87, 10.9, 0.81], "O44": [11.3, 9.16, 2.58], "O45": [2.97, 0.24, 9.46], "O46": [2.83, 4.79, 7.46], "O47": [3.2, 2.32, 7.94], "O48": [2.83, 7.27, -0.07], "O49": [8.33, 0.5, 6.56], "O50": [5.54, 6.06, 10.92], "O51": [5.14, 8.74, -0.09], "O52": [2.07, 9.24, 5.57], "O53": [10.55, 3.68, 5.95], "O54": [6.18, 2.53, 3.71], "O55": [4.28, 10.4, 4.9], "O56": [2.76, 7.27, 8.41], "O57": [4.34, 1.89, 10.96], "O58": [8.51, 7.28, 8.47], "O59": [1.81, 7.33, 3.75], "O60": [1.57, 6.69, 6.22], "O61": [5.64, 11.17, 9.85], "O62": [9.91, 10.68, 4.3], "O63": [0.06, 3.0, 11.02], "O64": [4.72, 4.18, 9.17], "O65": [2.75, 4.99, 2.92], "O66": [5.87, 7.0, 4.3], "O67": [11.7, 5.56, 3.37], "O68": [1.82, 3.33, 1.11], "O69": [5.49, 4.56, 5.28], "O70": [2.43, 0.01, 6.89], "O71": [6.23, 3.59, 11.29], "O72": [4.28, 4.17, 0.85], "Si73": [10.28, 3.91, 7.55], "Si74": [9.55, 11.15, 9.48], "Si75": [2.54, 10.13, 11.44], "Si76": [1.23, 6.99, 0.02], "Si77": [10.85, 9.31, 1.02], "Si78": [2.36, 0.97, 8.18], "Si79": [3.82, 8.29, 0.74], "Si80": [5.73, 7.65, 10.69], "Si81": [9.57, 0.42, 5.51], "Si82": [10.37, 9.19, 3.91], "Si83": [8.11, 8.6, 9.3], "Si84": [7.85, 5.89, 7.96], "Si85": [3.59, 8.6, 8.82], "Si86": [5.63, 6.13, 5.65], "Si87": [6.75, 11.07, 8.69], "Si88": [8.7, 7.67, 2.13], "Si89": [5.91, 4.7, 10.13], "Si90": [0.65, 4.19, 10.08], "Si91": [2.87, 6.34, 7.09], "Si92": [5.47, 10.8, 3.89], "Si93": [10.89, 1.11, 7.92], "Si94": [5.82, 7.87, 2.92], "Si95": [3.24, 10.19, 6.12], "Si96": [6.72, 0.65, 6.44], "Si97": [4.03, 0.35, 10.66], "Si98": [0.32, 3.05, 0.6], "Si99": [9.45, 3.27, 4.8], "Si100": [10.43, 5.05, 2.49], "Si101": [5.29, 3.13, 0.09], "Si102": [1.47, 5.98, 2.95], "Si103": [3.26, 3.78, 8.63], "Si104": [3.12, 3.77, 1.92], "Si105": [5.14, 1.8, 2.71], "Si106": [6.44, 3.27, 5.12], "Si107": [11.2, 0.36, 0.21], "Co108": [1.28, 7.89, 5.18]}}, "gap_in_hse06_ev": 7.48, "gap_in_r2scan_ev": 6.37, "levels": [{"charges": "+1/0", "above_valence_edge_in_hse06_ev": 0.05, "below_conduction_edge_in_hse06_ev": 7.42, "above_valence_edge_in_r2scan_ev": -0.18, "notes_on_hse06": ["Here the spin changes on the atoms beside the Co, and hardly on the Co itself."]}, {"charges": "0/−1", "above_valence_edge_in_hse06_ev": 2.64, "below_conduction_edge_in_hse06_ev": 4.83, "above_valence_edge_in_r2scan_ev": 2.46}, {"charges": "−1/−2", "above_valence_edge_in_hse06_ev": 5.7, "below_conduction_edge_in_hse06_ev": 1.78, "above_valence_edge_in_r2scan_ev": 5.15}], "vertical_levels": [{"from_charge": "+1", "to_charge": "0", "above_valence_edge_in_hse06_ev": 1.3, "below_conduction_edge_in_hse06_ev": 6.17}, {"from_charge": "0", "to_charge": "−1", "above_valence_edge_in_hse06_ev": 3.67, "below_conduction_edge_in_hse06_ev": 3.8}, {"from_charge": "−1", "to_charge": "0", "above_valence_edge_in_hse06_ev": 1.66, "below_conduction_edge_in_hse06_ev": 5.82}, {"from_charge": "−1", "to_charge": "−2", "above_valence_edge_in_hse06_ev": 6.86, "below_conduction_edge_in_hse06_ev": 0.62}, {"from_charge": "−2", "to_charge": "−1", "above_valence_edge_in_hse06_ev": 4.55, "below_conduction_edge_in_hse06_ev": 2.93}], "u_by_charge_in_hse06_ev": {"−1": 3.05}, "states_in_hse06": [{"charge": "+1", "unpaired_electrons": 4, "carriers": "on or beside the defect", "lowest_of_the_charges_tried_at_fermi_levels": "below 0.05 eV", "formation_energy_in_r2scan_ev": 7.62, "correction_included_in_hse06_ev": 0.45, "bonds_of_the_added_Co": "O at 1.72, O at 1.72, O at 1.74, O at 1.95 Å", "atoms_with_most_spin": [{"atom": "Co108", "spin": 3.29}, {"atom": "O59", "spin": -0.72, "from_the_added_atom_angstrom": 2.0, "bonds": "Si at 1.71, Co at 1.95 Å"}, {"atom": "O52", "spin": 0.52, "from_the_added_atom_angstrom": 1.7, "bonds": "Si at 1.65, Co at 1.72 Å"}, {"atom": "O60", "spin": 0.52, "from_the_added_atom_angstrom": 1.7, "bonds": "Si at 1.65, Co at 1.72 Å"}], "other_minima": [{"uncorrected_energy_over_this_in_hse06_ev": 0.23, "unpaired_electrons": 2}, {"uncorrected_energy_over_this_in_hse06_ev": 0.41, "unpaired_electrons": 2}, {"uncorrected_energy_over_this_in_hse06_ev": 0.49, "unpaired_electrons": 0}, {"uncorrected_energy_over_this_in_hse06_ev": 0.5, "unpaired_electrons": 2}], "unpaired_electrons_tried_in_either_method": [0, 2, 4], "starts": {"HSE06": 10, "r²SCAN": 20}, "largest_force_ev_per_angstrom": 0.038, "relaxed_positions_of_atoms_that_moved_over_0.15_angstrom": {"O18": [7.98, 3.63, 5.39], "O28": [10.99, 8.47, 5.2], "O29": [9.57, 4.09, 3.48], "O31": [9.77, 0.09, 11.34], "O35": [0.97, 6.11, 1.3], "O43": [11.02, 10.89, 1.0], "O44": [11.28, 9.03, 2.71], "O56": [2.71, 7.36, 8.26], "O59": [1.73, 7.4, 3.47], "O60": [1.66, 6.54, 6.07], "Si82": [10.21, 9.19, 3.96], "Si102": [1.39, 5.86, 2.81], "Co108": [1.13, 7.95, 5.24]}}, {"charge": "0", "unpaired_electrons": 5, "carriers": "on or beside the defect", "lowest_of_the_charges_tried_at_fermi_levels": "above 0.05 eV and below 2.64 eV", "formation_energy_in_r2scan_ev": 7.44, "bonds_of_the_added_Co": "O at 1.74, O at 1.75, O at 1.77, O at 1.78 Å", "atoms_with_most_spin": [{"atom": "Co108", "spin": 3.38}, {"atom": "O60", "spin": 0.41, "from_the_added_atom_angstrom": 1.7, "bonds": "Si at 1.62, Co at 1.75 Å"}, {"atom": "O52", "spin": 0.38, "from_the_added_atom_angstrom": 1.7, "bonds": "Si at 1.61, Co at 1.74 Å"}, {"atom": "O28", "spin": 0.35, "from_the_added_atom_angstrom": 1.8, "bonds": "Si at 1.61, Co at 1.77 Å"}], "unpaired_electrons_tried_in_either_method": [1, 3, 5], "starts": {"HSE06": 2, "r²SCAN": 13}, "largest_force_ev_per_angstrom": 0.02, "relaxed_positions_of_atoms_that_moved_over_0.15_angstrom": {"O28": [11.05, 8.54, 5.14], "O29": [9.57, 4.14, 3.48], "O35": [1.04, 6.12, 1.37], "O60": [1.56, 6.52, 6.18]}}, {"charge": "−1", "unpaired_electrons": 4, "carriers": "on or beside the defect", "lowest_of_the_charges_tried_at_fermi_levels": "above 2.64 eV and below 5.70 eV", "formation_energy_in_r2scan_ev": 9.9, "correction_included_in_hse06_ev": 0.37, "bonds_of_the_added_Co": "O at 1.82, O at 1.82, O at 1.84, O at 1.84 Å", "atoms_with_most_spin": [{"atom": "Co108", "spin": 3.21}, {"atom": "O60", "spin": 0.2, "from_the_added_atom_angstrom": 1.8, "bonds": "Si at 1.58, Co at 1.82 Å"}, {"atom": "O28", "spin": 0.18, "from_the_added_atom_angstrom": 1.8, "bonds": "Si at 1.58, Co at 1.84 Å"}, {"atom": "O59", "spin": 0.17, "from_the_added_atom_angstrom": 1.8, "bonds": "Si at 1.57, Co at 1.84 Å"}], "unpaired_electrons_tried_in_either_method": [0, 2, 4], "starts": {"HSE06": 1, "r²SCAN": 16}, "largest_force_ev_per_angstrom": 0.029, "relaxed_positions_of_atoms_that_moved_over_0.15_angstrom": {"O12": [0.31, 8.28, 0.32], "O28": [10.95, 8.61, 5.27], "O29": [9.57, 4.16, 3.48], "O31": [9.82, 0.09, 11.21], "O35": [1.08, 6.04, 1.36], "O43": [10.97, 10.91, 0.91], "O44": [11.21, 9.16, 2.73], "O46": [2.99, 4.85, 7.54], "O49": [8.29, 0.67, 6.52], "O52": [1.97, 9.45, 5.69], "O56": [2.69, 7.37, 8.26], "O59": [1.89, 7.32, 3.58], "O60": [1.54, 6.42, 6.11], "O62": [9.72, 10.77, 4.25], "O64": [4.72, 4.15, 9.35], "O70": [2.65, 0.14, 6.87], "Si82": [10.2, 9.23, 4.03]}}, {"charge": "−2", "unpaired_electrons": 3, "carriers": "on or beside the defect", "lowest_of_the_charges_tried_at_fermi_levels": "above 5.70 eV", "formation_energy_in_r2scan_ev": 15.05, "correction_included_in_hse06_ev": 1.57, "bonds_of_the_added_Co": "O at 1.91, O at 1.93, O at 1.96, O at 1.99 Å", "atoms_with_most_spin": [{"atom": "Co108", "spin": 2.74}], "unpaired_electrons_tried_in_either_method": [1, 3], "starts": {"HSE06": 1, "r²SCAN": 14}, "largest_force_ev_per_angstrom": 0.019, "relaxed_positions_of_atoms_that_moved_over_0.15_angstrom": {"O4": [9.48, 1.8, 4.42], "O8": [4.97, 7.96, 9.26], "O12": [0.32, 8.27, 0.38], "O13": [6.01, 2.2, 6.28], "O16": [9.52, 6.33, 1.98], "O24": [8.83, 8.39, 3.56], "O25": [0.86, 1.16, 8.36], "O26": [10.77, 4.17, 1.27], "O27": [2.18, 4.01, 9.91], "O28": [10.8, 8.67, 5.35], "O29": [9.52, 4.25, 3.51], "O31": [9.84, 0.08, 11.17], "O35": [1.06, 5.93, 1.32], "O38": [0.49, 5.79, 10.78], "O41": [3.96, 9.64, 7.51], "O44": [11.14, 9.22, 2.77], "O46": [3.13, 4.93, 7.59], "O47": [3.18, 2.45, 8.05], "O49": [8.26, 0.74, 6.49], "O52": [1.91, 9.56, 5.82], "O56": [2.66, 7.43, 8.17], "O59": [1.86, 7.41, 3.4], "O60": [1.62, 6.3, 5.98], "O62": [9.61, 10.81, 4.19], "O63": [0.03, 3.16, 11.09], "O64": [4.73, 4.1, 9.43], "O70": [2.82, 0.21, 6.84], "O71": [6.31, 3.6, 11.42], "Si77": [10.87, 9.34, 1.2], "Si81": [9.48, 0.52, 5.41], "Si82": [10.13, 9.26, 4.08], "Si91": [2.84, 6.37, 6.92], "Si103": [3.3, 3.89, 8.75], "Co108": [1.11, 7.97, 5.15]}}], "notes_on_the_results": {"warnings": ["HSE06 often shares a hole between two O in silica, as at five of our six sites of Al there, where spin resonance finds it on one."]}}